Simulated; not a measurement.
{"formula": "La3Mg2Al7", "space_group": "R-3m", "property": "relaxed structure and formation energy", "method": {"name": "r²SCAN", "program": "dft", "known_error": "On alloys and other crystals with few anions or none in our tests, it missed measured formation enthalpies by 0.05 eV per atom and volumes by 1.5% on average. Its competing phases and elements may have used any of our builds. Put on one zero, their energies agreed within 0.13 meV per atom in nine of ten, but about one magnetic run in fifty ended in another state."}, "notes": ["A learned potential took the relaxation's first steps, and DFT finished it. No distortion of lower symmetry was looked for, except any that an order of spins or orbitals brings, so the crystal may be unstable against one.", "The hull is built from a list of measured and predicted phases of these elements, in the same method. Most of those were relaxed by a learned potential and then loosely by DFT, which in a few left the potential's cell as it was.", "The states at the Fermi level are averaged over about 0.1 eV.", "A label such as La1 counts that element's sites, in the structure's order.", "The formation energy is relative to double hcp La, hcp Mg and fcc Al.", "Our list of phases has no other structure of this formula, so none was compared."], "values": {"formation_energy_eV_per_atom": -0.417, "energy_above_hull_meV_per_atom": 13, "cohesive_energy_eV_per_atom": 3.78, "band_gap_eV": 0.0, "states_at_fermi_level_per_eV_per_atom": 0.37, "unenhanced_sommerfeld_coefficient_mJ_per_K2_per_mol_of_atoms": 0.86, "density_g_per_cm3": 4.11, "volume_Å3_per_atom": 22.02, "magnetic_order": "none", "dimensions_of_bonding": 3, "is_polar": false, "nearest_neighbours_Å": {"Al–Al": 2.81, "Mg–Al": 2.85, "La–Al": 3.27, "La–Mg": 3.33}, "neighbours": {"La1": "6 Mg at 3.33 Å, 12 Al at 3.71 Å and 2 La at 3.87 Å", "La2": "12 Al (6 at 3.27, 3 at 3.38 and 3 at 3.41 Å) and 4 La (3 at 3.62 and 1 at 3.87 Å)", "Mg": "6 Al (3 at 2.85 and 3 at 2.88 Å), 3 La at 3.33 Å and 3 Mg at 3.33 Å", "Al1": "6 Al at 2.81 Å and 6 La at 3.41 Å [icosahedron]", "Al2": "5 Al (1 at 2.81, 2 at 2.85 and 2 at 2.93 Å), 2 Mg at 2.85 and 2.88 Å and 5 La (2 at 3.27, 1 at 3.38 and 2 at 3.71 Å) [icosahedron]"}, "lowest_mixture_of_other_formulas": [{"formula": "LaAl2", "space_group": "Fd-3m", "share_of_atoms": 0.5, "formation_energy_eV_per_atom": -0.541, "structure_is_from": "the Materials Project"}, {"formula": "LaAl3", "space_group": "P6_3/mmc", "share_of_atoms": 0.333, "formation_energy_eV_per_atom": -0.481, "structure_is_from": "the Materials Project"}, {"formula": "Mg", "share_of_atoms": 0.167}], "energy_above_that_mixture_meV_per_atom": 13}, "structure": {"cell": {"a": 5.774, "c": 27.456}, "sites": [["La", "3a", 0, 0, 0], ["La", "6c", 0, 0, 0.141], ["Mg", "6c", 0, 0, 0.3347], ["Al", "3b", 0, 0, 0.5], ["Al", "18h", 0.1644, 0.8356, 0.2485]], "relaxed_in": "r²SCAN", "before_relaxation": {"source": "a calculated one from the Alexandria database", "space_group": "R-3m", "cell": {"a": 5.784, "c": 27.524}, "sites": [["La", "3a", 0, 0, 0], ["La", "6c", 0, 0, 0.141], ["Mg", "6c", 0, 0, 0.3349], ["Al", "3b", 0, 0, 0.5], ["Al", "18h", 0.1642, 0.8358, 0.2483]]}}, "notes_on_the_results": {"notes": ["The relaxed crystal is itself among the listed phases, one from Alexandria.", "No lower state came from starting with parallel or opposed spins."]}, "run_times": {"relaxation_and_ground_state": ["The learned potential PET-MAD, first guess at the structure, which DFT may not use (12 atoms): 11 s on 4 vCPUs (AMD EPYC).", "r²SCAN single point, 8 runs (12 atoms): from 9 s (200 k-points, light settings) to 25 s (196 k-points, spin-polarised, light settings) on 4 vCPUs (AMD EPYC), summing to 1.9 min.", "r²SCAN single point, 3 runs (24 atoms, spin-polarised, light settings): from 10 s (98 k-points) to 20 s (100 k-points) on 16 vCPUs (AMD EPYC), summing to 49 s.", "r²SCAN relaxation (12 atoms, 196 k-points, 5 steps): 10 s on 16 vCPUs (AMD EPYC).", "r²SCAN single point with band energies (12 atoms, 196 k-points, bands at 98 k-points): 13 s on 16 vCPUs (AMD EPYC).", "Together these used 28 vCPU-minutes."]}}